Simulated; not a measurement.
{"formula": "Sr2GeO4", "space_group": "Fddd", "property": "point defect", "of": {"defect": "interstitial Ge"}, "method": {"name": "r²SCAN supercell at one k-point, searched from several starting structures in PBEsol, corrected for its size, and set against HSE06's band edges", "program": "VASP 6.6.1, with our DFT code for the band edges and the permittivity, and pydefect 0.10.1 for the correction"}, "notes": ["Charges from +4 to 0 were calculated, in a supercell of 56 atoms whose images lie 10.5 Å apart. There, at one mean-value k-point, away from Γ, VASP relaxed 19 defect structures with PBEsol, and then, with r²SCAN, the best at each charge that the defect held. A relaxation stops, often at its first step in the second functional, once it is predicted to gain under 4 meV more in the first or 8 meV in the second, and that gain is counted. One that runs out of steps may have up to 50 meV left. The size correction (after Kumagai and Oba) uses a static permittivity of 7.5 to 9.4 by axis.", "The remaining notes are on the crystal's structure and ground state.", "The gap in r²SCAN is typically 20 to 30% too narrow, by our tests."], "caution": "Some of these results are doubtful; see the notes after them.", "values": {"host_band_gap_eV": 5.23, "stable_charges": [4, 2, 0], "further_charges_may_be_stable": true, "transition_levels": [{"charges": "+4/+2", "above_valence_band_eV": 1.44, "below_conduction_band_eV": 3.79}, {"charges": "+2/0", "above_valence_band_eV": 3.17, "below_conduction_band_eV": 2.07}], "formation_energy_with_fermi_level_at_valence_band_top_eV": {"+4": -5.31, "+3": -3.11, "+2": -2.43, "+1": 1.35, "0": 3.91}, "formation_energy_with_fermi_level_in_mid_gap_eV": 2.8, "growth_for_these_energies": {"favours_the_defect": "most", "chemical_potentials_from_elements_at_0_K_eV": {"Ge": 0.0}, "in_equilibrium_with": ["elemental Ge"]}, "opposite_growth": {"chemical_potentials_from_elements_at_0_K_eV": {"Ge": -4.77}, "in_equilibrium_with": ["O₂ gas at 1000 K and 1 bar", "solid Sr₃GeO₅ from the Materials Project"], "adds_to_formation_energy_eV": 4.77}}, "structure": {"origin_choice": 2, "cell": {"a": 6.574, "b": 10.463, "c": 13.05}, "sites": [["Sr", "16f", 0.125, 0.439, 0.125], ["Ge", "8a", 0.125, 0.125, 0.125], ["O", "32h", 0.0327, 0.2689, 0.4441]], "relaxed_in": "r²SCAN", "starting_structure": "a calculated one from the Alexandria database"}, "ground_state": {"method": "r²SCAN", "program": "our DFT code", "energy_above_hull_meV_per_atom": 22, "magnetic_order": "none"}, "notes_on_the_results": {"notes": ["Aligned by the mean electrostatic potential, HSE06's valence-band top lies 0.80 eV below r²SCAN's, and its conduction-band bottom 0.27 eV above r²SCAN's, whose gap is 4.17 eV with the supercell's settings. Unless it is said below, a deep level stays put while those edges move, so its depth changes by that edge's shift.", "The level (+4/+2) takes more than one electron at once (negative U), and there the charge +3 lies 0.76 eV higher. The level (+2/0) takes more than one electron at once (negative U), and there the charge +1 lies 0.62 eV higher.", "At a charge of +2, it has 3 O at 1.83 to 1.92 Å, and one Sr atom has moved 0.7 Å away from it. At a charge of +4, it has 5 O at 1.72 to 2.04 Å, and one Ge atom has moved 1.3 Å away from it. At a charge of 0, it has 3 O at 1.81 to 1.93 Å, and one Ge atom has moved 1.1 Å away from it.", "At a charge of 0 at least one starting structure didn't settle, or rearranged the whole cell, and is left out. No run was made at a negative charge, since the search stops where PBEsol shows no level of the defect's own for more electrons, so such a state isn't ruled out.", "O₂ is taken as no richer than at 1000 K and 1 bar, and all else is at 0 K. With the Fermi level less than 1.33 eV above the valence-band top its energy is below zero, so it would form until it had pushed the Fermi level back.", "The size correction reaches 4.2 eV, so the energy at a charge of +4 and +3 is less sure. Only its likeliest places were calculated, so a lower one may have been missed. Only the nearest neighbours are listed, so longer bonds may be left out. HSE06 often makes so wide a gap too narrow, by a few tenths of an eV or, in the widest, by over 2 eV, so levels may lie further from one edge or both than is given, and one just inside the true gap may be missed. The edges' error also passes into the formation energies of charged states, and of those with a shallow or localised carrier.", "The remaining notes are on the crystal's structure and ground state.", "The crystal lies 22 meV per atom above another structure of this formula, one from the Materials Project in space group Pna2_1."], "on_the_method": {"known_error": "This sort of defect wasn't checked systematically, but donors' levels deeper than 0.1 eV were 0.4 eV from measured ones on average, and anion vacancies' 0.6 eV; formation energies were 0.5 eV off for Schottky and Frenkel pairs, nearly all in halides, and a like calculation of neutral oxygen vacancies was 0.8 eV off."}}, "run_times": {"this_property": ["Our DFT code, r²SCAN single point (14 atoms, 45 k-points): 10 s on 4 vCPUs (AMD EPYC).", "Our DFT code, HSE06 single point with band energies (14 atoms, 3×3×3 k-mesh, bands at 2 k-points): 27 s on 16 vCPUs (AMD EPYC).", "Our DFT code, r²SCAN single point with band energies (14 atoms, 5×5×5 k-mesh, bands at 4 k-points): 11 s on 4 vCPUs (AMD EPYC).", "Our DFT code, r²SCAN DFPT Γ-point phonons, permittivity and Born charges with their ground state (14 atoms, 45 k-points, further k-points of its own for the field's response): 28 s on 16 vCPUs (AMD EPYC).", "pydefect, finite-size charge corrections, 18 runs: 2 to 3 s each on 4 vCPUs (AMD EPYC), summing to 41 s.", "Its runs, timed or not, include those on the perfect crystal, and any on an element, but not those behind its hull of competing phases."]}}